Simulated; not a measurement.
{"molecule": "NbF4(OiPr)", "what": "The cross section and rate for the ionisation of tetrafluoro(isopropoxo)niobium by electrons, with its polarisability, in the gas", "formula": "C3H7F4NbO", "ligands": {"OiPr": "isopropoxo"}, "about": "Each species is calculated as one molecule in vacuum, in its lowest form found. Molecules are chosen to fill series, and some have never been made.", "series": ["The ions of NbF4X, in the gas"], "method": {"structure": "The lowest form found of the neutral, a singlet, from starts that the learned potential OrbMol-v2 proposed. It was relaxed in ωB97X-D3(BJ), in PySCF.", "cross_section": "The binary-encounter-Bethe (BEB) model of Kim and Rudd (Phys. Rev. A 50, 3954), a formula with no fitted constant, on the binding and kinetic energies of Hartree–Fock orbitals from PySCF 2.15.1. Those are in def2-TZVP. The level with the largest share (92%) of the orbital that ωB97X-D3(BJ)'s ion lacks is moved to ωB97M-V's vertical ionisation energy, as is any that lies above that, and the others keep Hartree–Fock's energies, which are often too deep. The rates depend strongly on those levels, so they're rougher than the peak. It's the total over all the ions that a collision gives, but leaves out excitation followed by autoionisation. Orbitals of like energies are listed together. Atoms beyond Ne have that basis uncontracted, and SBKJC core potentials, after Huo and Kim (Chem. Phys. Lett. 319, 576). Ionisation from those cores is left out.", "on_G₀W₀'s_levels": "The same sum, on ωB97X-D3(BJ)'s orbitals in that basis, with their binding energies from PySCF's G₀W₀ (density-fitted, by analytic continuation), and with no level moved. Each estimates a band of the photoelectron spectrum, without spin–orbit coupling, though beyond about 20 eV a real band often breaks up into satellites. Levels that DFT puts deeper than 40 eV only keep DFT's energies, and are marked so. A level's make-up is Löwdin's, in the free atoms' orbitals.", "dipole_and_polarisability": "ωB97M-V without its VV10 term, in PySCF, with all electrons in x2c-TZVPPall and diffuse functions. The polarisability is the electronic part alone, from the dipole in small static fields."}, "checks_against_measurements": ["On 1 measured peak cross section of a transition metal's compound, BEB on Hartree–Fock's levels is off by 0.30 Å² (2.0%), but that is too few to judge. BEB on G₀W₀'s levels is off by 9.7%.", "The rates, and the cross sections away from the peak, aren't checked.", "On 23 measured first photoelectron bands of transition metals' compounds (mostly closed shells), G₀W₀ is off by a mean of 0.25 eV (2.6%) and at most 0.7 eV, which passes the limit of 5% that was set beforehand. Their deeper levels aren't checked.", "On 16 measured polarisabilities (of hydrides, halides, three metallocenes and OsO4), ωB97M-V is off by a mean of 0.31 Å³ (3.6%), which passes the limit of 6% that was set beforehand, as do its trends. It had no case like this one, so this counts as unchecked."], "doubts": ["Some of these results are doubtful; see the notes after them."], "vertical_ionisation_energy_eV": {"ωB97M-V": 11.81, "PBE0-D3(BJ)": 11.56, "r²SCAN-D4": 11.22, "B2GP-PLYP-D3(BJ)": 12.01}, "Hartree–Fock_orbitals_[binding_eV,kinetic_eV,electrons]": [[13.5, 43.3, 2, "moved to the ionisation energy"], [13.6, 46.7, 2], [14.9, 35.6, 2], [15.3, 38.1, 2], [15.6, 29.5, 2], [16.0, 42.8, 2], [16.6, 89.2, 2], [17.1, 85.6, 4], [17.3, 78.0, 4], [17.5, 55.3, 2], [17.7, 82.7, 2], [17.8, 65.7, 2], [18.2, 59.9, 2], [18.5, 67.2, 2], [19.2, 71.5, 6], [19.6, 48.0, 2], [20.0, 77.3, 2], [23.0, 42.6, 2], [26.4, 35.3, 2], [29.3, 41.8, 2], [37.5, 72.0, 2], [41.4, 106.3, 4], [42.6, 104.7, 4], [51.7, 47.8, 6], [80.8, 31.3, 2], [306.9, 435.9, 6], [561.2, 794.4, 2], [715.3, 1013.4, 8]], "BEB_cross_section_Å²": {"12 eV": 0.0131, "15 eV": 0.312, "20 eV": 2.25, "30 eV": 7.15, "50 eV": 12.3, "70 eV": 14.3, "100 eV": 15.0, "200 eV": 13.3, "500 eV": 8.55, "1000 eV": 5.37}, "its_peak": {"eV": 102, "Å²": 15.1}, "BEB_rate_coefficient_for_Maxwellian_electrons_m³_per_s": {"kT = 2 eV": {"value": 6.1e-17, "with_the_methods'_highest_and_lowest_ionisation_energies": [5.8e-17, 7.5e-17]}, "kT = 3 eV": {"value": 8.5e-16, "with_the_methods'_highest_and_lowest_ionisation_energies": [8.2e-16, 9.4e-16]}, "kT = 5 eV": {"value": 8.8e-15, "with_the_methods'_highest_and_lowest_ionisation_energies": [8.7e-15, 9.3e-15]}, "kT = 10 eV": {"value": 6.7e-14, "with_the_methods'_highest_and_lowest_ionisation_energies": [6.7e-14, 6.9e-14]}}, "on_G₀W₀'s_levels": {"G₀W₀_levels_[binding_eV,kinetic_eV,electrons,make-up]": [[12.3, 53.5, 4, "37% O 2p, 34% C 2p"], [13.9, 36.9, 2, "50% C 2p, 32% H 1s"], [13.9, 91.1, 2, "98% F 2p"], [14.1, 46.2, 2, "34% C 2p, 27% H 1s"], [14.5, 76.5, 2, "79% F 2p"], [14.5, 90.0, 2, "96% F 2p"], [14.7, 59.2, 4, "53% F 2p, 28% C 2p"], [14.8, 66.3, 4, "59% F 2p"], [15.0, 82.6, 2, "93% F 2p"], [15.4, 74.1, 2, "82% F 2p"], [15.7, 53.9, 2, "39% C 2p, 35% F 2p"], [15.9, 67.7, 2, "68% F 2p"], [16.3, 70.4, 2, "69% F 2p"], [16.6, 60.0, 2, "41% F 2p, 21% O 2p"], [16.7, 68.7, 2, "76% F 2p, 22% Nb 4d"], [16.8, 47.0, 2, "38% C 2p"], [17.1, 78.3, 2, "77% F 2p"], [17.7, 39.9, 2, "41% C 2p, 26% O 2p"], [20.6, 44.1, 2, "25% C 2s, 24% H 1s"], [23.4, 36.2, 2, "48% C 2s, 31% H 1s"], [25.5, 43.8, 2, "52% C 2s, 20% H 1s"], [31.6, 71.7, 2, "63% O 2s"], [35.3, 109.2, 4, "92% F 2s"], [36.2, 105.9, 4, "86% F 2s"], [45.6, 46.3, 6, "92% Nb 4p", "DFT's"], [70.5, 31.3, 2, "97% Nb 4s", "DFT's"], [280.8, 435.5, 6, "99% C 1s", "DFT's"], [524.7, 793.8, 2, "100% O 1s", "DFT's"], [673.6, 1012.9, 8, "100% F 1s", "DFT's"]], "BEB_cross_section_Å²": {"15 eV": 0.529, "20 eV": 3.77, "30 eV": 9.5, "50 eV": 15.2, "70 eV": 17.3, "100 eV": 18.0, "200 eV": 15.7, "500 eV": 9.93, "1000 eV": 6.21}, "its_peak": {"eV": 98, "Å²": 18.0}, "BEB_rate_coefficient_for_Maxwellian_electrons_m³_per_s": {"kT = 2 eV": 9.8e-17, "kT = 3 eV": 1.3e-15, "kT = 5 eV": 1.3e-14, "kT = 10 eV": 9e-14}, "agreement": "Its first level, at 12.28 eV, is 4% above ωB97M-V's vertical ionisation energy. Its peak is 20% above that on Hartree–Fock's levels, and its rate at kT = 3 eV is 59% above theirs."}, "in_ωB97M-V": {"dipole_moment_D": 4.57, "mean_polarisability_Å³": 12.3}, "atoms_in_ωB97X-D3(BJ)_Å": "Nb 0.000 0.000 0.000; F 0.330 -1.237 -1.371; F -1.651 -0.824 0.242; F -0.295 0.827 1.671; F 1.722 -0.349 0.616; C 1.090 3.467 -0.243; C -0.139 2.961 -0.978; C -1.454 3.410 -0.363; O -0.107 1.513 -0.991; H 2.010 3.079 -0.705; H 1.062 3.156 0.814; H 1.122 4.567 -0.280; H -0.095 3.249 -2.040; H -1.516 3.091 0.689; H -1.525 4.508 -0.399; H -2.308 2.989 -0.916", "notes_on_the_results": {"doubts": ["In B2GP-PLYP-D3(BJ), NbF4(OiPr)⁺ at the neutral's structure slid away from the electronic state that it started in."]}, "run_times": ["ωB97X-D3(BJ) relaxations of a neutral species, with its vibrations, and its single points in four functionals and with spin–orbit coupling, and its ions at that structure, its Hartree–Fock orbitals and its dipole in small fields, in PySCF (16 atoms): 1,906 s on 8 vCPUs (AMD EPYC).", "ωB97X-D3(BJ) single points of a neutral and its cation, with the neutral's Hartree–Fock orbitals and G0W0 levels, in PySCF (16 atoms): 174 s on 8 vCPUs (AMD EPYC)."]}